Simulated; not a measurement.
{"material": "amorphous LaScO₃ on GaN", "family": "amorphous insulators on GaN and silicon carbide", "design": {"channel": "GaN", "host": "La", "guest": "Sc", "share": 0.5, "nitrogen": 0}, "what": "one cell of amorphous LaScO₃", "formula": "La20Sc20O60", "method": "Quenched from the melt with the learned potential PET-MAD, which also gave the vibrations, and relaxed with its cell in r²SCAN (our DFT code). The gap with vibrations is from one snapshot, so its difference from the gap at rest is noisy. A gap is at Γ. It passes over one filled level for every 20 anions, and up to as many empty ones that are spread over fewer than ten atoms. The optical permittivity is from r²SCAN in VASP.", "check_against_measurements": {"summary": "Barriers for holes were compared with 18 photoemission values from three groups, mostly of simple oxides on GaN. A change of insulator within one group's values was 0.63 eV off, against 1.03 eV for predicting no change, but among the metal oxides alone it was hardly better than predicting no change. Barriers for electrons failed the same check (1.6 eV off, no better than no change), and oxynitrides, the interface's own dipole and the other properties are unchecked.", "properties": {"barrier for holes": {"bar": "missed, with an error in a change of 0.63 eV, where 0.5 was allowed and predicting no change gives 1.03", "least_change_taken_as_resolved": "0.65 eV"}}, "failed": {"barrier for electrons": "an error in a change of 1.63 eV, against a bar of 0.50 and 1.60 for predicting no change"}}, "known_limit": "Against 12 measured cases on GaN and SiC, ten of this method's conduction edges were within about 0.8 eV, as often high as low. MgO's was about 3 eV too low, and that of an oxide of Al and Ti 1.5 eV too high. So a change in the barrier for electrons between insulators was no better than predicting none.", "caveats": ["By our own rule, a cell is partly crystallised if its cations' strongest Bragg peak is over half a perfect crystal's. Glassy ones have 0.15 to 0.4 of it, and some lie between.", "The hybrid's gaps of these glasses can miss those of real films by about 2 eV either way. Silica's is 9.9 eV against a measured 8.9 (Afanas'ev and Stesmans, 2000), and MgO's barriers on GaN are 2.3 eV for holes and 0.1 for electrons, against a measured 1.2 and 2.8 (Supardan and colleagues, 2019)."], "quench_ps": 13.8, "partly_crystallised": false, "density_g_cm3": 4.857, "optical_permittivity_zz": 4.025, "gap_ev": {"r2scan": 3.843, "hse06": 4.864, "dielectric_dependent_pbe0": 5.592, "dielectric_dependent_pbe0_with_vibrations": 5.417}, "cations": {"La": {"anions_around": 6.35, "median_bond_angstrom": 2.481}, "Sc": {"anions_around": 5.55, "median_bond_angstrom": 2.102}}, "largest_force_left_ev_angstrom": 0.043, "structure_from_learned_potential": {"lattice_angstrom": [[11.64, 0.0, 0.0], [0.0, 11.64, 0.0], [0.0, 0.0, 11.64]], "sites_fractional": [["O", 0.8583, 0.7358, 0.783], ["La", 0.3446, 0.8449, 0.5001], ["La", 0.6168, 0.7004, 0.4874], ["La", 0.8963, 0.5261, 0.4282], ["O", 0.5776, 0.0531, 0.435], ["O", 0.6807, 0.6245, 0.0934], ["O", 0.3318, 0.2479, 0.3057], ["La", 0.7464, 0.9117, 0.8181], ["La", 0.8645, 0.6349, 0.9799], ["Sc", 0.6794, 0.2494, 0.1012], ["O", 0.7274, 0.4966, 0.855], ["O", 0.5872, 0.4109, 0.0956], ["La", 0.083, 0.385, 0.6738], ["Sc", 0.6596, 0.3433, 0.8134], ["O", 0.1667, 0.7776, 0.5558], ["O", 0.784, 0.6166, 0.571], ["O", 0.1423, 0.5949, 0.3463], ["O", 0.9834, 0.4759, 0.9656], ["La", 0.3269, 0.1735, 0.664], ["O", 0.2433, 0.8278, 0.3133], ["Sc", 0.5117, 0.7675, 0.7855], ["La", 0.8119, 0.7963, 0.2672], ["O", 0.3179, 0.4613, 0.2474], ["O", 0.5584, 0.6155, 0.6651], ["O", 0.7915, 0.0615, 0.6708], ["Sc", 0.8259, 0.2403, 0.6229], ["O", 0.4273, 0.0199, 0.243], ["Sc", 0.6176, 0.7917, 0.0442], ["O", 0.2675, 0.0065, 0.0307], ["La", 0.939, 0.2821, 0.957], ["O", 0.9766, 0.7683, 0.3799], ["O", 0.7739, 0.3967, 0.3116], ["Sc", 0.6152, 0.0365, 0.2578], ["O", 0.2176, 0.5902, 0.696], ["O", 0.451, 0.7419, 0.352], ["O", 0.5599, 0.9016, 0.9014], ["O", 0.2802, 0.3484, 0.761], ["La", 0.9073, 0.2314, 0.3325], ["O", 0.4398, 0.6272, 0.8691], ["O", 0.9346, 0.2636, 0.7561], ["O", 0.7925, 0.0149, 0.2992], ["Sc", 0.4196, 0.847, 0.2213], ["Sc", 0.4479, 0.3471, 0.1972], ["O", 0.1057, 0.2851, 0.0793], ["Sc", 0.3242, 0.3921, 0.4169], ["O", 0.2094, 0.7417, 0.9101], ["La", 0.1173, 0.9005, 0.9789], ["O", 0.5746, 0.2221, 0.2559], ["O", 0.4446, 0.7538, 0.0784], ["La", 0.9382, 0.7711, 0.588], ["O", 0.6815, 0.3233, 0.646], ["O", 0.0131, 0.576, 0.5775], ["Sc", 0.5824, 0.5447, 0.9529], ["O", 0.6467, 0.8168, 0.6826], ["O", 0.9636, 0.6404, 0.1572], ["O", 0.6498, 0.6992, 0.8883], ["O", 0.3667, 0.8171, 0.6994], ["O", 0.3461, 0.5685, 0.4742], ["O", 0.1382, 0.1785, 0.6571], ["La", 0.867, 0.0209, 0.1036], ["O", 0.846, 0.2254, 0.1373], ["O", 0.9739, 0.0562, 0.9356], ["O", 0.2929, 0.4779, 0.9912], ["O", 0.4264, 0.2766, 0.5123], ["O", 0.0598, 0.1169, 0.2854], ["La", 0.6198, 0.3099, 0.4436], ["Sc", 0.0874, 0.7285, 0.2412], ["Sc", 0.6631, 0.5085, 0.2328], ["Sc", 0.7587, 0.0085, 0.4935], ["O", 0.5076, 0.4073, 0.8555], ["La", 0.1318, 0.4795, 0.1109], ["Sc", 0.4182, 0.1209, 0.3896], ["O", 0.6526, 0.079, 0.088], ["La", 0.0878, 0.9547, 0.3866], ["O", 0.5326, 0.451, 0.3302], ["La", 0.4589, 0.0571, 0.9889], ["O", 0.9294, 0.3438, 0.5187], ["O", 0.7894, 0.8473, 0.0262], ["La", 0.2194, 0.1544, 0.1635], ["Sc", 0.1729, 0.5968, 0.5199], ["O", 0.226, 0.6651, 0.1448], ["La", 0.0048, 0.0574, 0.7181], ["O", 0.0859, 0.883, 0.768], ["O", 0.4171, 0.1699, 0.8405], ["O", 0.0204, 0.8877, 0.1711], ["O", 0.6048, 0.8669, 0.2053], ["O", 0.7327, 0.6297, 0.3375], ["O", 0.1904, 0.4058, 0.5147], ["Sc", 0.3139, 0.6235, 0.303], ["O", 0.3867, 0.2453, 0.0667], ["O", 0.7283, 0.2511, 0.9336], ["O", 0.3042, 0.0366, 0.4855], ["Sc", 0.2072, 0.759, 0.7375], ["Sc", 0.3228, 0.6527, 0.9962], ["La", 0.3935, 0.5096, 0.6951], ["O", 0.777, 0.1813, 0.4659], ["Sc", 0.3627, 0.3318, 0.9148], ["O", 0.9539, 0.975, 0.5289], ["O", 0.7552, 0.8392, 0.4614], ["Sc", 0.7224, 0.6324, 0.733]]}, "structure_after_r2scan": {"lattice_angstrom": [[11.774, 0.217, -0.291], [0.217, 11.692, -0.036], [-0.291, -0.036, 11.527]], "sites_fractional": [["O", 0.844, 0.7408, 0.785], ["La", 0.3358, 0.8413, 0.5056], ["La", 0.6167, 0.715, 0.4883], ["La", 0.8882, 0.5335, 0.4315], ["O", 0.5977, 0.0784, 0.4274], ["O", 0.6828, 0.6165, 0.0889], ["O", 0.3347, 0.2519, 0.304], ["La", 0.731, 0.9145, 0.8114], ["La", 0.8604, 0.6309, 0.9772], ["Sc", 0.673, 0.2483, 0.092], ["O", 0.73, 0.4919, 0.85], ["O", 0.5755, 0.4114, 0.087], ["La", 0.0883, 0.3924, 0.68], ["Sc", 0.668, 0.3415, 0.7971], ["O", 0.1572, 0.779, 0.5609], ["O", 0.7819, 0.6195, 0.5751], ["O", 0.1388, 0.5796, 0.341], ["O", 0.9904, 0.4725, 0.9556], ["La", 0.3243, 0.1836, 0.6555], ["O", 0.2221, 0.8095, 0.3322], ["Sc", 0.5035, 0.7637, 0.7845], ["La", 0.8047, 0.793, 0.266], ["O", 0.3196, 0.469, 0.248], ["O", 0.5539, 0.6207, 0.6627], ["O", 0.7992, 0.0672, 0.6689], ["Sc", 0.8466, 0.2485, 0.6115], ["O", 0.4327, 0.0217, 0.245], ["Sc", 0.6169, 0.7855, 0.0382], ["O", 0.2617, 0.999, 0.0435], ["La", 0.9335, 0.2846, 0.9636], ["O", 0.967, 0.7501, 0.384], ["O", 0.7743, 0.402, 0.3048], ["Sc", 0.6176, 0.0419, 0.25], ["O", 0.2201, 0.5933, 0.6978], ["O", 0.4474, 0.7492, 0.3533], ["O", 0.5506, 0.8955, 0.9034], ["O", 0.28, 0.3534, 0.7667], ["La", 0.9354, 0.2553, 0.3188], ["O", 0.4398, 0.6209, 0.8694], ["O", 0.9429, 0.2686, 0.7597], ["O", 0.79, 0.9998, 0.2919], ["Sc", 0.4357, 0.8491, 0.2178], ["Sc", 0.4409, 0.3517, 0.1884], ["O", 0.076, 0.2982, 0.1319], ["Sc", 0.3341, 0.3959, 0.4153], ["O", 0.2181, 0.7426, 0.9133], ["La", 0.1168, 0.8867, 0.9939], ["O", 0.5733, 0.2237, 0.239], ["O", 0.449, 0.7466, 0.0804], ["La", 0.936, 0.7715, 0.6006], ["O", 0.7011, 0.3301, 0.6298], ["O", 0.0165, 0.5766, 0.5817], ["Sc", 0.5844, 0.537, 0.9465], ["O", 0.6242, 0.8268, 0.6795], ["O", 0.963, 0.6314, 0.1516], ["O", 0.6463, 0.6941, 0.8844], ["O", 0.3554, 0.82, 0.7063], ["O", 0.3422, 0.5831, 0.4763], ["O", 0.1383, 0.1727, 0.6617], ["La", 0.8634, 0.0188, 0.102], ["O", 0.8369, 0.2204, 0.1396], ["O", 0.9853, 0.0621, 0.9496], ["O", 0.3067, 0.4723, 0.0024], ["O", 0.4387, 0.279, 0.5104], ["O", 0.0649, 0.1085, 0.2894], ["La", 0.6314, 0.2969, 0.43], ["Sc", 0.0773, 0.7188, 0.2471], ["Sc", 0.6553, 0.5088, 0.232], ["Sc", 0.7755, 0.0158, 0.4889], ["O", 0.5156, 0.4006, 0.8406], ["La", 0.1349, 0.4836, 0.111], ["Sc", 0.427, 0.1239, 0.3921], ["O", 0.6464, 0.0789, 0.0771], ["La", 0.0721, 0.9428, 0.3884], ["O", 0.5315, 0.4454, 0.3272], ["La", 0.4459, 0.0513, 0.9885], ["O", 0.945, 0.3527, 0.5176], ["O", 0.783, 0.8427, 0.0279], ["La", 0.2149, 0.1557, 0.1695], ["Sc", 0.1693, 0.5994, 0.5177], ["O", 0.2198, 0.6729, 0.1425], ["La", 0.0077, 0.0577, 0.73], ["O", 0.0686, 0.8718, 0.7771], ["O", 0.4184, 0.1669, 0.8377], ["O", 0.0097, 0.8787, 0.1791], ["O", 0.604, 0.8677, 0.2017], ["O", 0.7185, 0.6329, 0.3372], ["O", 0.215, 0.4074, 0.5292], ["Sc", 0.3097, 0.6323, 0.305], ["O", 0.3727, 0.2402, 0.0631], ["O", 0.7318, 0.2538, 0.9279], ["O", 0.3268, 0.0383, 0.4899], ["Sc", 0.2032, 0.7601, 0.7406], ["Sc", 0.3287, 0.6459, 0.0007], ["La", 0.3925, 0.5086, 0.687], ["O", 0.8109, 0.1827, 0.4501], ["Sc", 0.3752, 0.3326, 0.9119], ["O", 0.9545, 0.9684, 0.5362], ["O", 0.7569, 0.845, 0.4697], ["Sc", 0.7171, 0.6283, 0.7324]]}, "run_times": ["r²SCAN and HSE06 on the channel's crystal in our DFT code (4 atoms): 11 s on 16 vCPUs (Intel Xeon).", "melt, quench and vibrations of the glass with PET-MAD, 6 runs (100 atoms): 2,043 to 2,118 s each on 4 vCPUs (AMD EPYC).", "r²SCAN relaxation of the glass in our DFT code, 6 runs (100 atoms): 109 to 695 s each on 16 vCPUs (AMD EPYC, Intel Xeon).", "levels of the glass in our DFT code, once with HSE06 and twice with dielectric-dependent PBE0, 6 runs (100 atoms): 292 to 590 s each on 16 vCPUs (AMD EPYC, Intel Xeon).", "melt and quench of the insulator on the channel with PET-MAD, 10 runs (282 atoms): 1,268 to 2,805 s each on 16 vCPUs (AMD EPYC).", "r²SCAN relaxation of the stack in our DFT code, 10 runs (372 atoms): 498 to 1,665 s each on 16 vCPUs (Intel Xeon)."]}